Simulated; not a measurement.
{"formula": "Rh2MnSn", "space_group": "Fm-3m", "property": "relaxed structure and formation energy", "method": {"name": "r²SCAN", "program": "dft", "known_error": "On magnetic metals in our tests, it missed measured formation enthalpies by 0.08 eV per atom and volumes by 2% on average. Its competing phases and elements may have used any of our builds. Put on one zero, their energies agreed within 0.13 meV per atom in nine of ten, but about one magnetic run in fifty ended in another state."}, "notes": ["A learned potential took the relaxation's first steps, and DFT finished it. No distortion of lower symmetry was looked for, except any that an order of spins or orbitals brings, so the crystal may be unstable against one.", "The values with spin–orbit coupling rest on a further run, with no atom moved and the spins started along c. All the others leave it out.", "The hull is built from a list of measured and predicted phases of these elements, in the same method. Most of those were relaxed by a learned potential and then loosely by DFT, which in a few left the potential's cell as it was.", "In our tests the cohesive energies of 22 transition metals missed by 0.4 eV per atom on average, and a compound carries its elements' errors in proportion.", "The states at the Fermi level are averaged over about 0.1 eV.", "r²SCAN puts grey tin, the reference for Sn, about 0.1 eV per atom too far below white tin, the metal (against the real difference in Mehl et al., arXiv:2010.07168). So a metal's formation energy can be about 0.1 eV too high for each Sn atom, as our fit to measured intermetallics also finds, with a wide scatter. That changes its energy above the hull only where elemental Sn is a competing phase.", "r²SCAN can give a metal moments that are too large, or that the real one lacks, and can choose the wrong order."], "values": {"formation_energy_eV_per_atom": -0.597, "energy_above_hull_meV_per_atom": 0, "cohesive_energy_eV_per_atom": 4.94, "band_gap_eV": 0.0, "states_at_fermi_level_per_eV_per_atom": 0.29, "unenhanced_sommerfeld_coefficient_mJ_per_K2_per_mol_of_atoms": 0.68, "density_g_per_cm3": 10.31, "volume_Å3_per_atom": 15.28, "magnetic_order": "ferromagnetic", "kind_of_order_is_decided_in_this_method": true, "net_moment_μB_per_formula_unit": 5.03, "formation_energy_with_spin_orbit_eV_per_atom": -0.592, "band_gap_with_spin_orbit_eV": 0.0, "states_at_fermi_level_with_spin_orbit_per_eV_per_atom": 0.3, "dimensions_of_bonding": 3, "is_polar": false, "nearest_neighbours_Å": {"Rh–Mn": 2.71, "Rh–Sn": 2.71}, "neighbours": {"Rh": "4 Mn at 2.71 Å, 4 Sn at 2.71 Å and 6 Rh at 3.13 Å", "Mn": "8 Rh at 2.71 Å and 6 Sn at 3.13 Å", "Sn": "8 Rh at 2.71 Å and 6 Mn at 3.13 Å"}, "lowest_mixture_of_other_formulas": [{"formula": "Mn3Rh4Sn", "space_group": "I4/mmm", "share_of_atoms": 0.667, "formation_energy_eV_per_atom": -0.529, "structure_is_from": "our own calculations"}, {"formula": "RhSn", "space_group": "Pnma", "share_of_atoms": 0.333, "formation_energy_eV_per_atom": -0.488, "structure_is_by_analogy": true}], "energy_above_that_mixture_meV_per_atom": -82}, "measured": ["Measured at an unlisted temperature: a = 6.242 Å (Suits, Solid State Communications 18, 423, 1976; COD 1539535). The relaxed volume is 0.5% larger.", "The measured magnetic order is ferromagnetic (quoted by Benichou et al., Revista Mexicana de Física, 2022).", "A real order can be non-collinear, or repeat over a longer distance than any of the few arrangements that are calculated.", "Measured: saturation moment per atom 0.775 μB (L2_1).", "Measured: saturation moment per atom 0.775 μB (Heusler, 5 K).", "Measured: volume 15.27 Å³/atom (diffraction).", "Measured: volume 15.20 Å³/atom (diffraction)."], "structure": {"cell": {"a": 6.253}, "sites": [["Rh", "8c", 0.25, 0.25, 0.25], ["Mn", "4a", 0, 0, 0], ["Sn", "4b", 0.5, 0.5, 0.5]], "relaxed_in": "r²SCAN", "before_relaxation": {"source": "a calculated one from the Alexandria database", "space_group": "I4/mmm", "cell": {"a": 4.312, "c": 6.69}, "sites": [["Rh", "4d", 0, 0.5, 0.25], ["Mn", "2a", 0, 0, 0], ["Sn", "2b", 0, 0, 0.5]]}}, "notes_on_the_results": {"notes": ["The crystal's relaxation began in space group I4/mmm with 4 atoms in the primitive cell, and ended within 0.03 Å of the higher symmetry of space group Fm-3m.", "The formation energy is relative to fcc Rh, antiferromagnetic δ-Mn (lower in r²SCAN than its usual form) and grey Sn.", "The RhSn in the mixture lies 27 meV per atom below a measured form, which is in space group P2_13 (COD 1538742).", "No other structure of this formula was found to lie lower.", "The relaxed crystal is itself among the listed phases, one from the Materials Project, and the Materials Project or the COD lists a sample in its space group."]}, "run_times": {"relaxation_and_ground_state": ["The learned potential PET-OMat, first guess at the structure, which DFT may not use (4 atoms): 8 s on 4 vCPUs (AMD EPYC).", "r²SCAN single point, 8 runs (spin-polarised): from 6 s (4 atoms, 144 k-points) to 20 s (8 atoms, 720 k-points) on 4 vCPUs (AMD EPYC), summing to 85 s.", "r²SCAN single point, 3 runs (spin-polarised, light settings): from 10 s (8 atoms, 500 k-points) to 18 s (16 atoms, 256 k-points) on 16 vCPUs (AMD EPYC), summing to 43 s.", "r²SCAN relaxation, 2 runs (4 atoms, 600 k-points, spin-polarised): 16 s (4 steps) and 23 s (9 steps) on 4 vCPUs (AMD EPYC).", "r²SCAN relaxation, 5 runs (spin-polarised): from 8 s (8 atoms, 294 k-points, 2 steps) to 22 s (16 atoms, 160 k-points, 5 steps) on 16 vCPUs (AMD EPYC), summing to 70 s.", "r²SCAN single point with band energies (4 atoms, 15×15×15 k-mesh, bands at 132 k-points, spin-polarised): 19 s on 4 vCPUs (AMD EPYC).", "r²SCAN single point with density of states (4 atoms, 13×13×13 k-mesh, spin-polarised): 14 s on 4 vCPUs (AMD EPYC).", "r²SCAN+SOC single point with density of states (4 atoms, 13×13×13 k-mesh): 18 s on 16 vCPUs (AMD EPYC).", "Together these used 46 vCPU-minutes."]}}